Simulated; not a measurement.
{"formula": "Ba8SrPt4", "space_group": "C2/m", "property": "orbital make-up of the electronic states", "method": {"name": "r²SCAN, with Löwdin's projections of the states", "program": "our DFT code", "known_error": "In our tests on 61 crystals, our DFT code and VASP agreed within 0.05 eV on a centre and 1 point on a share nine times in ten, but another choice of orbitals often changes a share by 10 to 60% of itself, and typically moves a centre by 0.1 eV, or by 0.3 for an early metal's d and 0.7 for a metal's p."}, "notes": ["Our DFT code projects the states on free atoms' orbitals, made orthogonal by Löwdin's method, and our own script averages over energy, so counts and shares are approximate.", "A shell's centre is the mean energy of the middle 80% of its filled states, over all its element's atoms, and its marks are the means around their 10% and 90% points. Its count includes its share of the bonds, so a formally empty shell has one too.", "Energies are from the Fermi level, and states are counted down to −12 eV, or −17 for Ba 5p. A shell may have gaps between its marks, so its centre is a mean and needn't be a level. Weight in a distant band can pull a mark far out, and the centre too.", "Densities of states are of both spins, and are converged to about 5%, except beside narrow peaks and in dips. Those at the Fermi level are averaged over about 0.1 eV, so beside a steep edge they take in its tail.", "The rest of the states lies in shells that aren't named, such as most elements' outer s, or in no orbital, as between the atoms. Most metals' empty p shells aren't projected on, so their neighbours' counts and shares take in part of that weight.", "The empty d shells of Ba and Sr are projected on for the shares, and not for the counts.", "The d shells of Ba and Sr are wide enough to take in part of the neighbours' states, so their weight at the Fermi level can be too high.", "These states are calculated without spin–orbit coupling, which would split Ba 5p and Pt 5d."], "values": {"filled_shells": {"Ba 5p": {"electrons_per_atom": 6.0, "centre_eV": -14.12, "lower_mark_eV": -14.3, "upper_mark_eV": -13.9}, "Pt 5d": {"electrons_per_atom": 9.5, "centre_eV": -2.88, "lower_mark_eV": -3.2, "upper_mark_eV": -2.7}}, "states_at_the_fermi_level_per_eV_per_atom": 0.52, "mean_states_per_eV_per_atom_in_ranges_from_the_fermi_level": {"−1.5 to 0 eV": 0.45, "−0.3 to 0 eV": 0.58, "0 to 0.3 eV": 0.6, "0 to 1.5 eV": 1.18}, "shares_at_the_fermi_level_percent": {"Ba 5d": 54, "Sr 4d": 13, "Pt 5d": 2, "the rest": 31}, "states_at_the_fermi_level_per_eV_per_atom_of_its_element": {"Ba 5d": 0.46, "Sr 4d": 0.86, "Pt 5d": 0.036}}, "structure": {"cell": {"a": 22.536, "b": 4.604, "c": 15.458, "beta": 131.91}, "sites": [["Ba", "4i", 0.04, 0, 0.7334], ["Ba", "4i", 0.2913, 0, 0.9336], ["Ba", "4i", 0.336, 0, 0.6518], ["Ba", "4i", 0.3585, 0, 0.3994], ["Sr", "2a", 0, 0, 0], ["Pt", "4i", 0.148, 0, 0.4696], ["Pt", "4i", 0.3356, 0, 0.1746]], "relaxed_in": "r²SCAN", "starting_structure": "a calculated one from the Alexandria database"}, "ground_state": {"method": "r²SCAN", "program": "our DFT code", "energy_above_hull_meV_per_atom": 27, "magnetic_order": "none"}, "notes_on_the_results": {"notes": ["Within 1.5 eV of the Fermi level the density of states, per eV and atom and averaged over about 0.1 eV, is highest (2.00) at +1.20 eV. Within 1.5 eV of the Fermi level it is lowest (0.085) at −1.30 eV."]}, "run_times": {"this_property": ["Our DFT code, r²SCAN single point with density of states, 2 runs (13 atoms, 8×8×8 k-mesh, 15×15×15 k-mesh for the density of states): 6.3 to 7.2 min each on 16 vCPUs (AMD EPYC).", "Of these, the runs added for the analysis of the shells (methods run: r²SCAN) used 1.9 vCPU-hours.", "Of these, the runs added for the analysis of the Fermi level (methods run: r²SCAN) used 1.7 vCPU-hours.", "A calculation may also rest on runs that weren't added for it."]}}